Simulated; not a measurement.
{"formula": "ZnTe", "crystal": "ZnTe", "space_group": "F-43m", "property": "how much a point defect lowers the lattice thermal conductivity", "of": {"defect": "C on Zn's site", "site": "4a (0, 0, 0)", "charge": 0, "unpaired_electrons": 0, "guest's_distance_from_that_site_in_r²SCAN_Å": 0.0, "masses_amu": {"C": 12.0, "Zn": 65.4}, "1e20_per_cm3_as_percent_of_the_atoms": 0.29}, "series": ["Defects on Zn's site in ZnTe, at a charge of 0, as scatterers of heat", "C on Zn's site in ZnTe, at each charge, as a scatterer of heat", "C on Zn's site in different crystals, at a charge of 0, as a scatterer of heat"], "method": {"programs": "VASP 6.6.1 for the forces, phono3py 4.13 for three-phonon scattering and the Boltzmann equation, FourPhonon 1.3 for four-phonon scattering, and our own scripts for the sum over the three lowest branches, isotope scattering (by Tamura's formula), relaxations, force constants and T-matrix", "steps": ["The defect's spin and starting structure were taken from a separate search of ours in VASP, among several structures. By that search's energies in r²SCAN+rVV10, set against HSE06's band edges, this is its stable charge for Fermi levels from 0.53 to 1.67 eV above the valence-band top, in a gap of 2.32 eV.", "It was relaxed in r²SCAN in supercells of 64 and 216 sites, and from r²SCAN's structure in HSE06 and in PBEsol in 64, each at that method's own lattice constants. Since one k-point can distort a defect in the small supercell, r²SCAN relaxed it there with 4 symmetric ones, and the force that one alone then leaves was taken out of the other two methods' relaxations. Its distances and stretching constants are given for the large supercell in r²SCAN, and for the small one in the other two.", "In each of those, force constants were calculated for the guest and its first neighbours, and for any far-moved or spin-bearing atoms and their neighbours, by moves of ±0.02 Å, with symmetry used for equivalent atoms. In r²SCAN's small supercell that was done for the nearest 17 atoms, out to about the second neighbours, and every method takes the outer ones' part from there. HSE06 and PBEsol take the change from the small supercell to the large one from r²SCAN. Further out, to about 12 Å, the change in the force constants comes from the defect's strain and the pure crystal's third-order constants.", "Each phonon's rate of scattering is the T-matrix's, which holds to all orders for one defect in an endless crystal (after Mingo and others, 2010). It's averaged over the defect's orientations, multiplied by the concentration, and added to the phonon's other rates. A rate that is given for a frequency is a weighted mean over the phonons within about 12% of it, each scaled to it as the fourth power (or within about 20% and as the square, for the pure crystal's). So near a sharp resonance it can be far from the rate at that very frequency. Mass and bonds interfere, so their separate parts don't add up to the whole. A resonance here is a frequency at which one scattering channel's phase shift rises through an odd multiple of π/2, where that channel scatters as strongly as it can. It may be sharp or very broad, and is counted only if the shift goes on by at least 0.1π before it falls back. The shifts are found with the crystal's spectrum smoothed over about 0.2% of its highest frequency, so a resonance that needs a sharper feature of that spectrum, such as a flat band's edge, isn't counted. In 200 tests on coarser grids of frequencies and wavevectors, 96% gave the same result within 3%. In the others the lowest resonance moved by up to 60%, or was found on only one grid.", "The pure crystal was relaxed in each method, at 0 K and with no thermal expansion. HSE06's was relaxed in r²SCAN with the hybrid's change in the forces and stress added, as found in a supercell of 64 atoms.", "Its harmonic force constants come from moving each atom by ±0.02 Å, in r²SCAN in a supercell of 216 atoms. HSE06's and PBEsol's are those, plus the method's own difference from r²SCAN in 64 atoms. Each supercell has one k-point, away from Γ, and a cutoff of 420 eV. The dipoles' long-range part has VASP's Born charges in PBEsol, and the electronic permittivity in r²SCAN from our DFT code. It's multiplied by 1.06 in HSE06 and 0.84 in PBEsol, as fitted to their distant force constants.", "Its third- and fourth-order constants were fitted to the forces in small, randomly shaken supercells, in r²SCAN and in PBEsol. HSE06 has no fit of its own. It takes r²SCAN's, with the third order multiplied by 0.99, the ratio of the two methods' cubic forces in one shaken supercell.", "The conductivity is the lattice's alone, with three-phonon, four-phonon and natural isotope scattering, and is a mean over directions unless one is named. Relaxation times were summed over a mesh of 29,791 wavevectors, except in the three lowest branches, which our own script summed over 6,000 distinct ones that crowd towards Γ. There the three- and four-phonon rates are interpolated, with the three-phonon ones near Γ calculated on meshes two and four times as fine. For longer waves than were calculated, both are taken to fall as the square of the frequency. What the full solution of the Boltzmann equation adds to the relaxation times' result was taken from a mesh of 9,261 wavevectors, and the tunnelling between branches was added."], "known_error": "This method missed our pass mark against measurements at 300 K. For 11 impurities that give few free carriers, r²SCAN's added thermal resistivity is typically off by a factor of 1.6, either way, where the mark was 1.5. The worst three are off by 2.5 to 3, and the conductivity itself typically by 22%. Of 21 pairs of their samples that differ clearly, 15 are in the right order. A twelfth impurity gave no result. The change in the force constants is cut off beyond the nearest atoms, in every method alike. Against r²SCAN's own forces for a frozen sound wave, on ten dopants, that put the bonds' part of the scattering off by about 10% in the middle of the acoustic band, and by a typical factor of 1.5 (2.7 at worst) at the lowest frequencies tested, either way. Against published calculations of 12 defects, r²SCAN's added resistivity is within 40% for nine. For three shallow dopants it's about two to four times smaller than theirs, which we haven't explained."}, "results": {"r²SCAN": {"mean_conductivity_at_300_K_W_per_m_K": {"pure": 18.3, "1e17 per cm³": 18.2, "1e18 per cm³": 18.1, "1e19 per cm³": 16.6, "1e20 per cm³": 10.4, "1e21 per cm³": 3.83}, "defects_per_cm3_that_lower_it_by": {"a tenth": 1.1e+19, "half": 1.4e+20}, "with_1e20_defects_per_cm3": {"fall_at_300_K_percent": 43, "added_thermal_resistivity_at_300_K_m_K_per_kW": 41, "conductivity_at_300_K_with_part_of_the_scattering_W_per_m_K": {"the change of mass alone": 16.8, "the change of the bonds alone": 10.8}, "other_conductivities_W_per_m_K": {"at 200 K": {"pure": 29.7, "with_defects": 14.0}, "at 400 K": {"pure": 12.8, "with_defects": 8.28}, "at 600 K": {"pure": 7.64, "with_defects": 5.73}, "with boundaries that limit free paths to 20 nm, at 300 K": {"pure": 3.06, "with_defects": 2.46}, "with boundaries that limit free paths to 100 nm, at 300 K": {"pure": 6.65, "with_defects": 4.6}, "with boundaries that limit free paths to 1000 nm, at 300 K": {"pure": 13.0, "with_defects": 7.76}}, "below_which_half_of_the_heat_is_carried_by_relaxation_times_at_300_K": {"frequency_THz": {"pure": 1.0}, "free_path_nm": {"pure": 380}}, "mean_scattering_rates_of_phonons_at_300_K_per_ns": {"0.5 THz": {"by_the_defects": 0.34, "by_their_mass_alone": 0.015, "by_their_bonds_alone": 0.33, "in_the_pure_crystal": 3.7}, "1 THz": {"by_the_defects": 12, "by_their_mass_alone": 0.35, "by_their_bonds_alone": 12, "in_the_pure_crystal": 6.8}, "1.5 THz": {"by_the_defects": 44, "by_their_mass_alone": 3.9, "by_their_bonds_alone": 42, "in_the_pure_crystal": 49}, "2 THz": {"by_the_defects": 45, "by_their_mass_alone": 19, "by_their_bonds_alone": 32, "in_the_pure_crystal": 67}}}, "lowest_resonance": "none up to 2.9 THz, below which over 90% of the pure crystal's heat is carried", "the_guest's_neighbours": [{"to": "4 Te", "distance_Å": 2.46, "stretching_constant_eV_per_Å2": 2.1}], "Zn's_neighbours_in_the_pure_crystal": [{"to": "4 Te", "distance_Å": 2.65, "stretching_constant_eV_per_Å2": 3.4}], "principal_stiffnesses_against_moving_that_atom_alone_eV_per_Å2": {"C": [6.0, 6.0, 6.0], "Zn in the pure crystal": [5.2, 5.2, 5.2]}}, "HSE06": {"mean_conductivity_at_300_K_W_per_m_K": {"pure": 17.5, "1e17 per cm³": 17.5, "1e18 per cm³": 17.2, "1e19 per cm³": 15.6, "1e20 per cm³": 9.47, "1e21 per cm³": 3.45}, "defects_per_cm3_that_lower_it_by": {"a tenth": 9e+18, "half": 1.3e+20}, "with_1e20_defects_per_cm3": {"fall_at_300_K_percent": 46, "added_thermal_resistivity_at_300_K_m_K_per_kW": 48, "conductivity_at_300_K_with_part_of_the_scattering_W_per_m_K": {"the change of mass alone": 16.1, "the change of the bonds alone": 9.79}, "other_conductivities_W_per_m_K": {"at 200 K": {"pure": 28.4, "with_defects": 12.7}, "at 400 K": {"pure": 12.2, "with_defects": 7.53}, "at 600 K": {"pure": 7.27, "with_defects": 5.23}, "with boundaries that limit free paths to 20 nm, at 300 K": {"pure": 2.95, "with_defects": 2.34}, "with boundaries that limit free paths to 100 nm, at 300 K": {"pure": 6.41, "with_defects": 4.3}, "with boundaries that limit free paths to 1000 nm, at 300 K": {"pure": 12.5, "with_defects": 7.12}}, "below_which_half_of_the_heat_is_carried_by_relaxation_times_at_300_K": {"frequency_THz": {"pure": 1.0}, "free_path_nm": {"pure": 390}}, "mean_scattering_rates_of_phonons_at_300_K_per_ns": {"0.5 THz": {"by_the_defects": 0.43, "by_their_mass_alone": 0.016, "by_their_bonds_alone": 0.41, "in_the_pure_crystal": 3.7}, "1 THz": {"by_the_defects": 16, "by_their_mass_alone": 0.36, "by_their_bonds_alone": 16, "in_the_pure_crystal": 6.9}, "1.5 THz": {"by_the_defects": 49, "by_their_mass_alone": 4.0, "by_their_bonds_alone": 47, "in_the_pure_crystal": 51}, "2 THz": {"by_the_defects": 48, "by_their_mass_alone": 19, "by_their_bonds_alone": 36, "in_the_pure_crystal": 69}}}, "lowest_resonance": "none up to 2.8 THz, below which over 90% of the pure crystal's heat is carried", "the_guest's_neighbours": [{"to": "4 Te", "distance_Å": 2.45, "stretching_constant_eV_per_Å2": 2.2}], "Zn's_neighbours_in_the_pure_crystal": [{"to": "4 Te", "distance_Å": 2.66, "stretching_constant_eV_per_Å2": 3.4}], "principal_stiffnesses_against_moving_that_atom_alone_eV_per_Å2": {"C": [6.5, 6.5, 6.5], "Zn in the pure crystal": [5.2, 5.2, 5.2]}}, "PBEsol": {"mean_conductivity_at_300_K_W_per_m_K": {"pure": 21.6, "1e17 per cm³": 21.6, "1e18 per cm³": 21.3, "1e19 per cm³": 19.0, "1e20 per cm³": 11.2, "1e21 per cm³": 4.16}, "defects_per_cm3_that_lower_it_by": {"a tenth": 8e+18, "half": 1.1e+20}, "with_1e20_defects_per_cm3": {"fall_at_300_K_percent": 48, "added_thermal_resistivity_at_300_K_m_K_per_kW": 43, "conductivity_at_300_K_with_part_of_the_scattering_W_per_m_K": {"the change of mass alone": 19.9, "the change of the bonds alone": 11.5}, "other_conductivities_W_per_m_K": {"at 200 K": {"pure": 36.4, "with_defects": 15.0}, "at 400 K": {"pure": 14.7, "with_defects": 8.84}, "at 600 K": {"pure": 8.43, "with_defects": 6.07}, "with boundaries that limit free paths to 20 nm, at 300 K": {"pure": 2.9, "with_defects": 2.39}, "with boundaries that limit free paths to 100 nm, at 300 K": {"pure": 6.35, "with_defects": 4.5}, "with boundaries that limit free paths to 1000 nm, at 300 K": {"pure": 13.5, "with_defects": 7.9}}, "below_which_half_of_the_heat_is_carried_by_relaxation_times_at_300_K": {"frequency_THz": {"pure": 0.91}, "free_path_nm": {"pure": 560}}, "mean_scattering_rates_of_phonons_at_300_K_per_ns": {"0.5 THz": {"by_the_defects": 0.34, "by_their_mass_alone": 0.017, "by_their_bonds_alone": 0.32, "in_the_pure_crystal": 3.5}, "1 THz": {"by_the_defects": 13, "by_their_mass_alone": 0.41, "by_their_bonds_alone": 12, "in_the_pure_crystal": 6.1}, "1.5 THz": {"by_the_defects": 38, "by_their_mass_alone": 5.1, "by_their_bonds_alone": 35, "in_the_pure_crystal": 62}, "2 THz": {"by_the_defects": 37, "by_their_mass_alone": 17, "by_their_bonds_alone": 24, "in_the_pure_crystal": 83}}}, "lowest_resonance": "none up to 2.5 THz, below which over 90% of the pure crystal's heat is carried", "the_guest's_neighbours": [{"to": "4 Te", "distance_Å": 2.43, "stretching_constant_eV_per_Å2": 2.4}], "Zn's_neighbours_in_the_pure_crystal": [{"to": "4 Te", "distance_Å": 2.63, "stretching_constant_eV_per_Å2": 3.7}], "principal_stiffnesses_against_moving_that_atom_alone_eV_per_Å2": {"C": [6.4, 6.4, 6.4], "Zn in the pure crystal": [5.5, 5.5, 5.5]}}}, "agreement": "At 300 K, 1e20 of these defects per cm³ lower the mean conductivity by 43% in r²SCAN, 46% in HSE06 and 48% in PBEsol. So the methods agree closely on the added resistivity, whose largest value is 1.18 times the smallest. Beside that of the Zn that it replaces, the guest's mean stiffness is 15% higher in r²SCAN, 26% higher in HSE06 and 18% higher in PBEsol. In every method the change of the bonds alone scatters more than that of mass. None of them has a resonance in the range that was searched.", "structure": {"host": {"cell_in_Å": {"r²SCAN": {"a": 6.114}, "HSE06": {"a": 6.138}, "PBEsol": {"a": 6.071}}, "sites_in_r²SCAN": [["Zn", "4a", 0.0, 0.0, 0.0], ["Te", "4c", 0.25, 0.25, 0.25]], "starting_structure": "a measured one from the Crystallography Open Database"}, "the_guest's_place_in_r²SCAN_as_fractions_of_the_cell": [0.0, 0.0, 0.0], "nearby_atoms_in_r²SCAN_in_Å_from_the_guest_with_x_along_a_and_y_in_the_plane_of_a_and_b": [["C", 0.0, 0.0, 0.0], ["Te", 1.42, 1.42, 1.42], ["Te", -1.42, -1.42, 1.42], ["Te", -1.42, 1.42, -1.42], ["Te", 1.42, -1.42, -1.42], ["Zn", 3.02, 3.02, 0.0], ["Zn", -3.02, -3.02, 0.0], ["Zn", -3.02, 0.0, -3.02], ["Zn", 0.0, 3.02, -3.02], ["Zn", 3.02, 0.0, 3.02], ["Zn", 0.0, -3.02, 3.02], ["Zn", 3.02, -3.02, 0.0], ["Zn", 0.0, -3.02, -3.02], ["Zn", 3.02, 0.0, -3.02], ["Zn", -3.02, 3.02, 0.0], ["Zn", -3.02, 0.0, 3.02], ["Zn", 0.0, 3.02, 3.02]]}, "notes": {"on all the methods": ["These values are for this defect alone, spread at random, with no clusters or precipitates. The higher concentrations may be far more than the crystal can dissolve.", "Spin–orbit coupling is left out.", "In r²SCAN, the added resistivity at 1e20 per cm³ changes by 0.93% without the finest mesh of wavevectors, by relaxation times, and by 8.3% if the second neighbours' own force constants come from the strain alone.", "In the small supercell, one k-point leaves a force of up to 0.17 eV/Å in r²SCAN on the structure that was relaxed with several. So the defect feels its periodic images strongly there, and the other methods' differences from r²SCAN are less sure.", "The pure crystal's own force constants and scattering rates were calculated once beforehand, in 942 core-hours, which the runs below leave out."], "on r²SCAN": ["Left free, it lost some of the symmetry of r²SCAN's structure in the small supercell, but gained under 1 meV by that. The single k-point lacks that symmetry too and is the likely cause, so it was relaxed again with the symmetry held, and that is the structure used."], "on PBEsol": ["Left free, it lost some of the symmetry of r²SCAN's structure in the small supercell, but gained only 1 meV by that. The single k-point lacks that symmetry too and is the likely cause, so it was relaxed again with the symmetry held, and that is the structure used."]}, "run_times": ["r²SCAN relaxation in VASP, 5 runs (64 to 216 atoms): 1,554 to 8,010 s each on 32 vCPUs (AMD EPYC, Intel Xeon).", "r²SCAN relaxation in VASP (64 atoms): 338 s on 16 vCPUs (Intel Xeon).", "r²SCAN force constants in VASP, 2 runs (64 atoms): 1,161 to 1,394 s each on 16 vCPUs (AMD EPYC).", "the change in the force constants, and the supercell's stability, 8 runs: 1 to 3 s each on 4 vCPUs (AMD EPYC, Intel Xeon).", "r²SCAN force constants in VASP, 2 runs (216 atoms): 11,441 to 12,551 s each on 32 vCPUs (AMD EPYC, Intel Xeon).", "the T-matrix, and the Boltzmann equation in phono3py, 3 runs: 260 to 284 s each on 16 vCPUs (AMD EPYC, Intel Xeon).", "the scattering's phase shifts, for any resonances, 3 runs: 86 to 107 s each on 16 vCPUs (AMD EPYC).", "HSE06 relaxation in VASP (64 atoms): 1,669 s on 32 vCPUs (Intel Xeon).", "HSE06 force constants in VASP, 2 runs (64 atoms): 2,004 to 2,160 s each on 32 vCPUs (Intel Xeon).", "PBEsol relaxation in VASP, 2 runs (64 atoms): 303 to 356 s each on 16 vCPUs (AMD EPYC).", "PBEsol force constants in VASP (64 atoms): 721 s on 16 vCPUs (Intel Xeon)."]}